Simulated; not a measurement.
{"formula": "Cu2HgGeS4", "space_group": "Pmn2_1", "property": "point defect", "of": {"defect": "Ge on Cu's site"}, "method": {"name": "r²SCAN supercell at one k-point, searched from several starting structures in PBEsol, corrected for its size, and set against HSE06's band edges", "program": "VASP 6.6.1, with our DFT code for the band edges and the permittivity, and pydefect 0.10.1 for the correction", "known_error": "This sort of defect wasn't checked systematically, but donors' levels deeper than 0.1 eV were 0.4 eV from measured ones on average, and anion vacancies' 0.6 eV; formation energies were 0.5 eV off for Schottky and Frenkel pairs, nearly all in halides, and a like calculation of neutral oxygen vacancies was 0.8 eV off."}, "notes": ["The remaining notes are on the crystal's structure and ground state.", "r²SCAN puts Cu's and Ag's filled d levels too high, so such a compound's gap is typically 0.6 to 1.1 eV too narrow, and can close."], "caution": "Some of these results are doubtful; see the notes after them.", "structure": {"cell": {"a": 7.704, "b": 6.544, "c": 6.316}, "sites": [["Cu", "4b", 0.2495, 0.1698, 0], ["Hg", "2a", 0, 0.3448, 0.4947], ["Ge", "2a", 0, 0.6776, 0.0033], ["S", "2a", 0, 0.3432, 0.091], ["S", "2a", 0, 0.7088, 0.6479], ["S", "4b", 0.2297, 0.8446, 0.1382]], "relaxed_in": "r²SCAN", "starting_structure": "a calculated one from the Materials Project"}, "values": {"host_band_gap_eV": 1.19, "stable_charges": [3, 1], "further_charges_may_be_stable": true, "transition_levels": [{"charges": "+3/+1", "above_valence_band_eV": 0.24, "below_conduction_band_eV": 0.94}], "formation_energy_with_fermi_level_at_valence_band_top_eV": {"+3": 0.43, "+2": 0.7, "+1": 0.91}, "formation_energy_with_fermi_level_in_mid_gap_eV": 1.5, "growth_for_these_energies": {"favours_the_defect": "most", "chemical_potentials_from_elements_at_0_K_eV": {"Ge": -0.24, "Cu": -0.43}, "in_equilibrium_with": ["elemental Hg", "solid GeS₂ from the Materials Project", "solid HgS from the Materials Project", "solid Cu₅Ge₂S₇ (structure by analogy)"]}, "capture_of_a_carrier": {"charge_before": 3, "captures": "electron", "zero_phonon_line_eV": 0.91, "relaxation_energy_eV": 0.57, "mean_phonon_energy_meV": 31, "huang_rhys_factor": 18.8, "classical_barrier_to_nonradiative_capture_eV": 0.05, "emission_peak_if_radiative_eV": null, "emission_width_at_300_K_eV": null}}, "ground_state": {"method": "r²SCAN", "program": "our DFT code", "energy_above_hull_meV_per_atom": 1, "magnetic_order": "none"}, "notes_on_the_results": {"notes": ["Charges from +3 to +1 were calculated, in a supercell of 64 atoms whose images lie 11.9 Å apart. There, at one mean-value k-point, away from Γ, VASP relaxed eleven defect structures with PBEsol, and then, with r²SCAN, the best at each charge that the defect held. A relaxation stops, often at its first step in the second functional, once it is predicted to gain under 4 meV more in the first or 8 meV in the second, and that gain is counted. One that runs out of steps may have up to 50 meV left. The size correction (after Kumagai and Oba) uses a static permittivity of 11.6 to 15.2 by axis, from our DFT code's perturbation theory with r²SCAN. That functional gives this crystal a direct gap of only 0.36 eV, so the permittivity is a rough one, from a coarse k-mesh that avoids the points of high symmetry.", "Aligned by the mean electrostatic potential, HSE06's valence-band top lies 0.65 eV below r²SCAN's, and its conduction-band bottom 0.16 eV above r²SCAN's, whose gap is 0.38 eV with the supercell's settings. These values leave out spin–orbit coupling, which narrows the ground state's gap by 0.02 eV. Unless it is said below, a deep level stays put while those edges move, so its depth changes by that edge's shift.", "The level (+3/+1) takes more than one electron at once, but there the charge +2 lies 0.03 eV higher, so near that a negative U isn't shown.", "At a charge of +3, it has 4 S at 2.26 to 2.29 Å, where Cu had 4 S at 2.30 Å. At a charge of +1, it has 4 S at 2.51 to 2.62 Å, where Cu had 4 S at 2.30 Å.", "These energies put the crystal 1 meV per atom above its competing phases of other formulas, which is within the functional's error, so it is taken as level with them, which narrows the chemical potentials' range or fixes them.", "At a charge of +3 the defect can capture an electron from the conduction-band bottom, which frees 0.91 eV. The atoms then move, by 4.3 amu^½ Å in mass-weighted distance, and give 0.57 eV to phonons, so the emission peaks at 0.34 eV. Of that relaxation, 0.05 eV is the correction for the cell's size, mostly for the ions' polarisation beyond it. The motion and its forces are only those within the cell. By the forces that set off that motion, the phonons' mean energy is 31 meV, and so the Huang–Rhys factor is 19. That makes the band 0.31 eV wide at half its height in the cold, and 0.43 eV at 300 K. The two states' parabolas cross 0.05 eV up, which is the classical barrier to capture without light. Any error in HSE06's gap passes into these energies. This capture is at the level (+3/+2), 0.27 eV above the valence-band top and 0.91 eV below the conduction-band bottom. That isn't among the levels above, since the state at a charge of +2 misses being stable by 0.03 eV where it comes nearest. In that state, with one unpaired electron and 73% of the atoms' spin on one Ge and four S, it has 4 S at 2.41 to 2.49 Å, where Cu had 4 S at 2.30 Å. Stiff modes rule the phonons' mean energy, so the Huang–Rhys factor is a lower bound. By these energies so much of what the capture frees goes to phonons that it would hardly give light, so its peak and width are only for information. In our tests in GaN, this method's emission peaks were 0.15 to 0.9 eV too low.", "No run was made at a negative charge, since the search stops where PBEsol shows no level of the defect's own for more electrons, so such a state isn't ruled out. That near the valence-band top, and at so high a charge, (+3/+1) may not lie in the gap at all, given the error of the correction for the cell's size.", "No charge more negative than +1 was calculated. The defect may rearrange again to take more carriers, so which of those are stable isn't known.", "These numbers aren't settled, and are only for information. With the Fermi level at the valence-band top, the formation energy came out at 2.08 eV at a charge of 0. Counted from the valence-band top, the runs put the level (+1/0) at 1.18 eV.", "The level (+3/+1) lies inside r²SCAN's own valence band, and would leave the gap if it moved with that edge to HSE06's. Only the nearest neighbours are listed, so longer bonds may be left out.", "Another form of this crystal is 2 meV per atom lower, so this one may be unstable to a distortion that this supercell can't hold."]}, "run_times": {"this_property": ["Our DFT code, r²SCAN single point (16 atoms, 36 k-points): 14 s on 4 vCPUs (AMD EPYC).", "Our DFT code, HSE06 single point with band energies (16 atoms, 54 k-points, bands at 1 k-point): 3.7 min on 16 vCPUs (AMD EPYC).", "Our DFT code, r²SCAN single point with band energies (16 atoms, 64 k-points, bands at 4 k-points): 24 s on 4 vCPUs (AMD EPYC).", "Our DFT code, r²SCAN DFPT permittivity and Born charges with their ground state (16 atoms, 36 k-points): 5.1 min on 16 vCPUs (AMD EPYC).", "Our DFT code, r²SCAN DFPT Γ-point phonons with their ground state (16 atoms, 36 k-points): 39 min on 16 vCPUs (AMD EPYC).", "pydefect, finite-size charge corrections, 16 runs: 1 to 3 s each on 4 vCPUs, summing to 36 s.", "Its runs, timed or not, include those on the perfect crystal, and any on an element, but not those behind its hull of competing phases."]}}